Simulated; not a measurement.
{"title": "HF breaking the Si–N back bond of (*N)₃SiF, on amorphous Si₃N₄ with 4.3 F and 4.3 NH per nm², at site 1", "sort": "cleavage of a back bond", "process": "chemical etching, by neutral molecules or atoms in a vacuum, with no ions, light or solvent", "equation": "(*N)₃SiF + HF(g) → (*N)₂SiF₂ + *NH", "notation": "A star marks an atom that is bound to the rest of the solid, a dot a dangling bond, and (g) one molecule or atom in the gas.", "surface": "amorphous Si₃N₄ with 4.3 F and 4.3 NH per nm². The values are those of this slab's site 1 alone, and a glass's other sites can differ widely, even with the same formula.", "molecules": ["HF, hydrogen fluoride"], "series": [{"series": "A molecule breaks one of a surface atom's bonds (the proton's relay: none; the surface: amorphous Si₃N₄ with 4.3 F and 4.3 NH per nm²; the site: 1; the bond: to *N (a back bond); the atom's end groups: F; the atom's bonds to the solid: 3)", "what_changes": "the etchant", "here": "HF"}, {"series": "A molecule breaks one of a surface atom's bonds (the etchant: HF; the surface: amorphous Si₃N₄ with 4.3 F and 4.3 NH per nm²; the site: 1; the bond: to *N (a back bond); the atom's end groups: F; the atom's bonds to the solid: 3)", "what_changes": "the proton's relay", "here": "none"}, {"series": "A molecule breaks one of a surface atom's bonds (the etchant: HF; the proton's relay: none; the atom's end groups: F; the atom's bonds to the solid: 3; the kind of bond: one to the solid)", "what_changes": "the surface and its site, and where an atom has unlike bonds the one that breaks", "here": "amorphous Si₃N₄ with 4.3 F and 4.3 NH per nm²; site 1; (*N)₃SiF; bond to *N (a back bond)"}, {"series": "A molecule breaks one of a surface atom's bonds (the etchant: HF; the proton's relay: none; the surface: amorphous Si₃N₄ with 4.3 F and 4.3 NH per nm²; the site: 1; the atom's end groups at first: F; the kind of bond: one to the solid; the earlier steps' gas: HF)", "what_changes": "the number of earlier steps on that atom", "here": "0, (*N)₃SiF, bond to *N (a back bond)"}], "method": {"slab": "The slab was cut from a glass that learned NEP potentials quenched from the melt, and that r²SCAN+rVV10 relaxed to zero stress. Its lower part is held, and the cut bonds there are capped with H. The learned PET-MAD-S 1.6 annealed both the glass and the slab's top, and r²SCAN+rVV10 then chose among several forms. For this record DFT relaxed all but the 39 held atoms of the slab's 95 (Si₃₁N₄₁H₁₈F₅), in a periodic cell of 10.73 by 10.87 Å at 87° (1.16 nm²) that is 22.5 Å high. The cell's sides and the held atoms' places were set beforehand, with our DFT code, another plane-wave PAW code.", "dft": "Plane-wave PAW DFT in VASP 6.6.1, with a cutoff of 500 eV, the Γ point alone, Gaussian smearing of 0.01 eV and a dipole correction. Each gas is one molecule in a box, at the same cutoff. The PAW datasets are VASP's F_GW_new, H_GW, N_GW_new and Si, whose projectors are applied in real space on slabs. Structures were converged on r²SCAN+rVV10's own forces, to 0.03 eV/Å unless a doubt says otherwise, by our optimiser, in which a learned potential only chooses the next point. Each energy is then a single point from a fresh start, with its total moment held at a whole number. Where a closed shell on a slab had orbitals that polarise easily, or a narrow gap, a start with opposed moments was tried too, and a triplet if that won, if the gap was narrow or, in r²SCAN+rVV10, if one atom had filled and empty levels close together. A molecule with a small gap was tried at other total moments. Other methods began from r²SCAN+rVV10's moments, and on a slab kept an open shell's total. The lowest state is given, and that search can miss a lower one. The values in HSE06-D3(BJ), rev-vdW-DF2 and RPBE are such single points on r²SCAN+rVV10's structures, and not those methods' own minima or saddles. RPBE has no dispersion term, so can put a state that dispersion binds, as it does a large adsorbed molecule, far too high. Short launches in RPBE start each run, seed its spins, and print the charges of r²SCAN+rVV10's orbitals, which they then hold still. Their energies and forces, of which VASP can warn, aren't used. HSE06's exact exchange is on VASP's coarser grid (PRECFOCK = Fast), which by an estimate puts about 1% of such cases off by 0.02 to 0.05 eV, or over 10% of a small value.", "search": "Paths were searched with the potential PET-MAD (PET-MAD-S 1.6, learned from r²SCAN without spin), with D3(BJ) added. From 3 choices of reacting atoms it relaxed 98 poses with the bonds half made, tried to climb from 4 of them to saddles, and drove the bonds from 10 other starts, and found 13 paths, repeats included. 5 of the lowest paths were then tried in DFT. The record gives one that runs downhill from the gas if there is one, and otherwise the lowest, preferring those without side reactions. Each saddle has a negative curvature in DFT, and was followed down on both sides. A lower path, or another reaction altogether, may exist. Any barrier between the gas and the path's start wasn't searched for in DFT. Beside those counts, a second search from 24 new starts, with another learned potential, offered DFT two further paths. The lowest product was also sought by a second search, from new starts.", "zero_point_terms": "They are harmonic, from the vibrations of 9 atoms at and around the reacting bonds, with all the others held. DFT's are from central differences of 0.03 Å, which soften the turning of an X–H, so that a free H₂'s or HF's reads up to about 200i cm⁻¹. "}, "known_errors": ["Where 17 saddles from the same search were set against experiments, mostly for small molecules on silicon and metals, r²SCAN+rVV10's energy from the gas was off by 0.38 eV on average (70% of their mean size), and too low in 16. Against seven measured activation energies of eliminations from silanes, halodisilanes and germanes in the gas, r²SCAN+rVV10 with zero-point terms was off by 0.18 eV on average (8%), and missed our mark on the changes between like reactions (0.28 eV off, or about 100% of their mean size). On those molecules ωB97M-V (7%) and CCSD(T) (5%) met our marks. The highest step of one atom's removal didn't predict the measured activation energies of eight whole etches of Si and SiO₂, and missed our mark. Three of those, all by halogens or their atoms, had a stage for which no path to a stable product was found, and the other five were off by 0.8 eV on average (about 80%). These checks, and any counts of repeated searches, are from calculations in our DFT code, another code. The quickest 26 of 28 steps that were searched afresh in both codes had the same sort of outcome, though in one a search found only a part of the path. Their r²SCAN+rVV10 barriers and other energies differed by a mean 0.018 eV (under 2%), and by at most 0.05 eV but for two reaction energies (0.13 and 0.28 eV), whose searches probably found different products. The other 2 weren't compared.", "In a random 44 steps with a whole barrier, a harder search from another seed moved that by a mean 0.04 eV (3%), and lowered no highest saddle by over 0.05 eV, but in two it found only a barrier 0.3 or 0.5 eV (5 or 48%) higher. Of eight with a partial or stray path, it lowered one by 1.05 eV (75% of those barriers' mean). Of 11 with no barrier, it gave a saddle in one. ", "Energies are electronic ones, extrapolated to no smearing, with no zero-point, thermal or entropy terms and no spin–orbit coupling. They hold for this slab and coverage, and the slab's size wasn't varied for this case."], "doubts": ["This is one patch of 1.2 nm² of one glass, whose sites differ from each other and from other patches'. Its top has tetrahedra that share an edge, which may be unusually reactive."], "reacting_bonds": {"mechanism_searched": "The reacting Si atom gains F, and the N atom from which it parts gains H.", "site_and_mechanism": "directly", "bonds_to_form": ["Si71–F96", "N58–H97"], "bonds_to_break": ["F96–H97", "Si71–N58"]}, "outcome": "One saddle was found on the path.", "values": [{"quantity": "barrier"}, {"quantity": "saddle's energy from the gas", "definition": "The energy of the saddle less that of the reactants apart. It's negative where the saddle lies below the gas's level.", "eV": {"r²SCAN+rVV10": 0.47, "HSE06-D3(BJ)": 0.66, "rev-vdW-DF2": 0.5, "RPBE": 0.99}, "agreement": "The slab's 3 methods with dispersion agree on the sign, and span 0.19 eV, or 40% of r²SCAN+rVV10's value. RPBE, without dispersion, has the same sign as r²SCAN+rVV10.", "zero_point_term_to_add_eV": {"r²SCAN+rVV10": 0.01}}, {"quantity": "reverse barrier"}, {"quantity": "adsorption energy"}, {"quantity": "reaction energy", "definition": "The energy of the path's end less that of the reactants apart. It's negative where the step releases energy. The product is the minimum in which this path ends, and may not be the lowest.", "eV": {"r²SCAN+rVV10": -2.05, "HSE06-D3(BJ)": -1.91, "rev-vdW-DF2": -1.81, "RPBE": -1.56}, "agreement": "The slab's 3 methods with dispersion agree on the sign, and span 0.24 eV, or 12% of r²SCAN+rVV10's value. RPBE, without dispersion, has the same sign as r²SCAN+rVV10.", "zero_point_term_to_add_eV": {"r²SCAN+rVV10": 0.14}}], "notes": ["A separate search over sites and conformers found no product of this equation alone that lies more than 0.05 eV below this path's."], "states": {"about": "All of these are r²SCAN+rVV10's, unless a key names another method. An atom's number is its place in the cell, and a bonded neighbour is any atom within about 1.3 times the sum of the covalent radii, which at a saddle can be a mere contact. Energies count from the surface before the step, with any arriving gas far away. An imaginary wavenumber is from DFT's curvature along a direction that the optimiser's model gave, so its size is roughly a lower limit. Stiff vibrations are the harmonic ones above 1300 cm⁻¹, of the atoms around the reacting bonds alone. A slab's gap and edges are those of the whole thin slab at its k-points, surface states and underside included, so they aren't the material's own. Where a molecule has no bound empty level, its LUMO is a state of its box. The dipole is the whole cell's, and is positive where its positive end is on top. Bader's charges are from VASP's smooth valence density, in basins that critic2 found, and in tests lay up to 0.23 e from those of our DFT code (about 6% of Si's, and 10% of H's). ", "in_order": [{"state": "the surface before the step", "is": "a minimum", "lengths_Å": {"Si71–N58": 1.8}, "bonded_neighbours_Å": {"N58": "Si61 1.74, Si41 1.75, Si71 1.80", "Si71": "F95 1.58, N66 1.73, N70 1.77, N58 1.80"}, "bader_charges_e": {"N58": -2.29, "Si71": 3.12}, "gap_eV": {"r²SCAN+rVV10": 4.04, "HSE06-D3(BJ)": 4.96}, "band_edges_from_the_vacuum_eV": {"r²SCAN+rVV10": {"highest_filled": -6.24, "lowest_empty": -2.2}, "HSE06-D3(BJ)": {"highest_filled": -6.93, "lowest_empty": -1.96}}, "dipole_e_Å": -0.63}, {"state": "the arriving gas", "is": "a molecule of HF", "lengths_Å": {"F96–H97": 0.92}, "stiff_vibrations_per_cm": [4055], "bonded_neighbours_Å": {"F96": "H97 0.92", "H97": "F96 0.92"}, "bader_charges_e": {"F96": -0.77, "H97": 0.77}, "homo_lumo_gap_eV": {"r²SCAN+rVV10": 9.72, "HSE06-D3(BJ)": 10.73}}, {"state": "the adsorbed complex", "is": "a minimum off the path, the lowest that was found with the gas whole, which may lie at another site", "energy_eV": -0.5, "lengths_Å": {"F96–H97": 0.96, "H97–N70": 1.74, "H97–Si60": 2.63}, "stiff_vibrations_per_cm": [3251], "bonded_neighbours_Å": {"Si60": "N56 1.71, N67 1.72, N39 1.74, N70 1.82", "N70": "Si69 1.76, Si71 1.79, Si60 1.82", "F96": "H97 0.96", "H97": "F96 0.96"}, "bader_charges_e": {"Si60": 3.08, "N70": -2.27, "F96": -0.81, "H97": 0.75, "sum over the atoms from the gas": -0.06}, "gap_eV": {"r²SCAN+rVV10": 4.1, "HSE06-D3(BJ)": 5.03}, "dipole_e_Å": -0.93}, {"state": "the path's start", "is": "a minimum", "energy_eV": -0.42, "lengths_Å": {"Si71–F96": 3.76, "N58–H97": 2.99, "F96–H97": 0.93, "Si71–N58": 1.79}}, {"state": "the saddle", "is": "a saddle", "energy_eV": 0.47, "lengths_Å": {"Si71–F96": 2.11, "N58–H97": 1.33, "F96–H97": 1.11, "Si71–N58": 1.95}, "angles_deg": {"H97–F96–Si71": 74, "N58–Si71–F96": 69, "F96–H97–N58": 141, "Si71–N58–H97": 76}, "imaginary_wavenumber_per_cm": 485, "stiff_vibrations_per_cm": [1734], "bonded_neighbours_Å": {"N58": "H97 1.33, Si61 1.75, Si41 1.79, Si71 1.95", "Si71": "F95 1.59, F96 2.11, N66 1.77, N70 1.77, N58 1.95", "F96": "H97 1.11, Si71 2.11", "H97": "F96 1.11, N58 1.33"}, "bader_charges_e": {"N58": -2.19, "Si71": 3.11, "F96": -0.78, "H97": 0.63, "sum over the atoms from the gas": -0.15}, "gap_eV": {"r²SCAN+rVV10": 4.08, "HSE06-D3(BJ)": 5.0}, "dipole_e_Å": -0.82}, {"state": "the path's end", "is": "a minimum", "energy_eV": -2.05, "lengths_Å": {"Si71–F96": 1.58, "N58–H97": 1.02, "F96–H97": 2.17, "Si71–N58": 3.29}, "stiff_vibrations_per_cm": [3509], "bonded_neighbours_Å": {"N58": "H97 1.02, Si61 1.69, Si41 1.71", "Si71": "F95 1.58, F96 1.58, N70 1.73, N66 1.74", "F96": "Si71 1.58", "H97": "N58 1.02"}, "bader_charges_e": {"N58": -2.01, "Si71": 3.19, "F96": -0.84, "H97": 0.48, "sum over the atoms from the gas": -0.36}, "gap_eV": {"r²SCAN+rVV10": 4.18, "HSE06-D3(BJ)": 5.05}, "dipole_e_Å": -0.66}]}, "structures": {"about": "Positions in Å of the reacting groups and the atoms that hold them, with the vacuum along +z. The minima and saddles are r²SCAN+rVV10's. The slab is periodic in its plane, so two bonded atoms may be printed a cell apart.", "the path's start": "Si41 10.52 0.24 10.88; N58 10.47 1.35 12.24; Si61 9.42 2.75 12.21; N66 12.93 2.71 12.58; N70 13.06 -0.01 13.31; Si71 12.00 1.39 13.18; F95 11.46 1.72 14.66; F96 9.05 0.47 15.32; H97 9.82 0.96 15.14", "the saddle": "Si41 10.52 0.26 10.92; N58 10.40 1.40 12.29; Si61 9.38 2.82 12.21; N66 12.91 2.66 12.50; N70 13.08 -0.03 13.38; Si71 12.03 1.39 13.37; F95 11.84 2.18 14.74; F96 10.49 0.28 14.29; H97 10.06 0.70 13.36"}, "run_times": ["search for the lowest product with the learned potential PET-MAD and D3(BJ) (97 atoms): 396 s on 16 vCPUs (AMD EPYC).", "search for the step's paths with the learned potential PET-MAD and D3(BJ) (97 atoms): 1,663 s on 16 vCPUs (AMD EPYC).", "starts for a second search with the learned potential PET-MAD and D3(BJ) (97 atoms): 360 s on 8 vCPUs (AMD EPYC).", "searches for saddles and their ends with a learned potential, and not DFT (97 atoms): 34 s on one shared H100.", "single points on a second search's paths with the learned potential PET-MAD and D3(BJ) (97 atoms): 127 s on 4 vCPUs (AMD EPYC).", "r²SCAN+rVV10 relaxation in VASP, with the learned potential PET-MAD choosing the steps, 2 runs (95 to 97 atoms): 328 to 342 s each on 16 vCPUs (AMD EPYC).", "r²SCAN+rVV10 single point in VASP, after a rough start in RPBE, 10 runs (95 to 97 atoms): 148 to 576 s each on 32 vCPUs (AMD EPYC, Intel Xeon).", "r²SCAN+rVV10 relaxation of a molecule in VASP, with the learned potential PET-MAD choosing the steps (2 atoms): 112 s on 8 vCPUs (AMD EPYC).", "r²SCAN+rVV10 single point of a molecule in VASP, after a rough start in RPBE (2 atoms): 94 s on 8 vCPUs (AMD EPYC).", "r²SCAN+rVV10 search for saddles and their ends in VASP, with the learned potential PET-MAD choosing the steps (97 atoms): 2,739 s on 32 vCPUs (AMD EPYC).", "r²SCAN+rVV10 relaxation in VASP, with the learned potential PET-MAD choosing the steps, 5 runs (97 atoms): 221 to 744 s each on 32 vCPUs (AMD EPYC, Intel Xeon).", "first guesses at the step's saddles with the learned potential PET-MAD and D3(BJ) (97 atoms): 322 s on 16 vCPUs (AMD EPYC).", "relaxations with a learned potential, and not DFT (97 atoms): 42 s on one shared H100.", "checks of the proposed structures with the learned potential PET-MAD and D3(BJ) (97 atoms): 19 s on 8 vCPUs (AMD EPYC).", "rev-vdW-DF2 single point of a molecule in VASP, after a rough start in RPBE (2 atoms): 34 s on 8 vCPUs (AMD EPYC).", "RPBE single point of a molecule in VASP, after a rough start in RPBE (2 atoms): 20 s on 8 vCPUs (AMD EPYC).", "HSE06-D3(BJ) single point of a molecule in VASP, after a rough start in RPBE (2 atoms): 30 s on 8 vCPUs (AMD EPYC).", "rev-vdW-DF2 single point in VASP, after a rough start in RPBE, 4 runs (95 to 97 atoms): 102 to 136 s each on 16 vCPUs (AMD EPYC).", "RPBE single point in VASP, after a rough start in RPBE, 4 runs (95 to 97 atoms): 90 to 152 s each on 16 vCPUs (AMD EPYC).", "HSE06-D3(BJ) single point in VASP, after a rough start in RPBE, 4 runs (95 to 97 atoms): 184 to 251 s each on 32 vCPUs (AMD EPYC).", "r²SCAN+rVV10 force constants by finite differences in VASP, 4 runs (95 to 97 atoms): 2,049 to 2,679 s each on 32 vCPUs (AMD EPYC, Intel Xeon).", "r²SCAN+rVV10 force constants by finite differences in VASP (2 atoms): 263 s on 8 vCPUs (AMD EPYC)."]}